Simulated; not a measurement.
{"formula": "ScZnIn2", "space_group": "Ama2", "property": "Bader charges", "method": {"name": "r²SCAN, with Bader's analysis of the density", "program": "our DFT code", "known_error": "In our tests on over 100 crystals, our DFT code's and VASP's mean charges of an element differed by 0.01 e in the median, and by about 0.3 e at most, in perchlorates, where our DFT code's match a calculation with all the electrons."}, "notes": ["A Bader charge is not an oxidation state: in a salt it's usually smaller, and in an alloy it also counts how the atoms share the space.", "Our own script averages the atoms' charges, and gives any maximum of the density on a bond between two like atoms of a non-metal or metalloid to those atoms.", "Electrons between the atoms, as in an electride, count as an atom's unless the density has a maximum there."], "values": {"mean_charges_e": {"Sc": 1.39, "Zn": -0.39, "In": -0.5}, "mean_basin_volumes_Å3": {"Sc": 12.8, "Zn": 19.8, "In": 24.8}}, "structure": {"cell": {"a": 5.043, "b": 10.725, "c": 6.083}, "sites": [["Sc", "4b", 0.25, 0.1673, 0], ["Zn", "4b", 0.25, 0.4231, 0.2536], ["In", "4b", 0.25, 0.1584, 0.5131], ["In", "4b", 0.25, 0.4151, 0.7466]], "relaxed_in": "r²SCAN", "starting_structure": "a calculated one from the Open Quantum Materials Database"}, "ground_state": {"method": "r²SCAN", "program": "our DFT code", "energy_above_hull_meV_per_atom": 86, "magnetic_order": "none"}, "notes_on_the_results": {"notes": ["The remaining notes are on the crystal's structure and ground state.", "The crystal lies 86 meV per atom above another structure of this formula, one from Alexandria in space group P4/mmm."]}, "run_times": {"this_property": ["Our DFT code, r²SCAN single point with Bader charges (8 atoms, 504 k-points): 49 s on 4 vCPUs (Intel Xeon)."]}}